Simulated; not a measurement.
{"formula": "C2H9BKN", "space_group": "P2_1/c", "property": "relaxed structure and formation energy", "method": {"name": "r²SCAN+rVV10", "program": "dft", "known_error": "On molecular and organic crystals with hydrogen in our tests, none with a Hubbard U, it put 14 formation energies 0.1 eV per atom below their measured enthalpies, and made volumes 5% too small, on average. Its competing phases and elements may have used one too. Put on one zero, their energies agreed within 0.13 meV per atom in nine of ten, but about one magnetic run in fifty ended in another state."}, "notes": ["The hull is built from a list of measured and predicted phases of these elements, in the same method. Most of those were relaxed by a learned potential and then loosely by DFT, which in a few left the potential's cell as it was.", "The formation energy leaves out zero-point energy, which matters with so much hydrogen.", "An organic compound can lie far above the hull and still keep, since its bonds change only over high barriers.", "The groups are judged by their atoms' distances, and leave out bonds to metals.", "A label such as C1 counts that element's sites, in the structure's order.", "Our list of phases has no other structure of this formula, so none was compared.", "The gap in r²SCAN+rVV10 is typically 20 to 30% too narrow, by our tests."], "structure": {"cell": {"a": 10.645, "b": 5.347, "c": 9.373, "beta": 95.32}, "sites": [["K", "4e", 0.1387, 0.0264, 0.1841], ["B", "4e", 0.1524, 0.4984, 0.3454], ["C", "4e", 0.3493, 0.1884, 0.9624], ["C", "4e", 0.3632, 0.5868, 0.2664], ["N", "4e", 0.2856, 0.0976, 0.8294], ["H", "4e", 0.092, 0.1617, 0.905], ["H", "4e", 0.0971, 0.5396, 0.2257], ["H", "4e", 0.1509, 0.6958, 0.4172], ["H", "4e", 0.2925, 0.1671, 0.5081], ["H", "4e", 0.3201, 0.6427, 0.1606], ["H", "4e", 0.3679, 0.039, 0.0438], ["H", "4e", 0.377, 0.7578, 0.3333], ["H", "4e", 0.4413, 0.2296, 0.4459], ["H", "4e", 0.4572, 0.5125, 0.2519]], "relaxed_in": "r²SCAN+rVV10", "before_relaxation": {"source": "a measured one from the Crystallography Open Database", "space_group": "P2_1/c", "cell": {"a": 10.959, "b": 5.458, "c": 9.588, "beta": 95.98}, "sites": [["K", "4e", 0.1367, 0.0317, 0.1854], ["B", "4e", 0.1529, 0.5028, 0.3471], ["C", "4e", 0.3452, 0.1911, 0.9561], ["C", "4e", 0.3566, 0.5766, 0.2636], ["N", "4e", 0.28, 0.1, 0.8275], ["H", "4e", 0.097, 0.137, 0.901], ["H", "4e", 0.101, 0.546, 0.24], ["H", "4e", 0.156, 0.685, 0.417], ["H", "4e", 0.298, 0.183, 0.499], ["H", "4e", 0.314, 0.63, 0.175], ["H", "4e", 0.364, 0.063, 0.023], ["H", "4e", 0.377, 0.722, 0.325], ["H", "4e", 0.426, 0.237, 0.438], ["H", "4e", 0.434, 0.504, 0.245]]}}, "values": {"formation_energy_eV_per_atom": -0.291, "energy_above_hull_meV_per_atom": 138, "cohesive_energy_eV_per_atom": 3.75, "band_gap_eV": 4.05, "gap_is_direct": false, "least_direct_gap_eV": 4.15, "density_g_per_cm3": 1.21, "volume_Å3_per_atom": 9.48, "magnetic_order": "none", "covalent_groups_of_non_metals_per_formula_unit": {"C2H9BN": 1}, "dimensions_of_bonding": 2, "is_polar": false, "nearest_neighbours_Å": {"C–H": 1.09, "B–H": 1.24, "C–N": 1.45, "K–H": 2.67}, "neighbours": {"K": "11 H at 2.67 to 2.93 Å, 1 N at 2.82 Å and 2 C at 3.31 and 3.39 Å [1 more C at 3.62 Å]", "B": "3 H (2 at 1.24 and 1 at 1.25 Å) and 1 N at 1.53 Å", "C1 and C2": "3 H at 1.09 to 1.11 Å, 1 N at 1.45 Å and 1 K at 3.31 to 3.39 Å", "N": "2 C at 1.45 Å, 1 B at 1.53 Å and 1 K at 2.82 Å", "H1 and H2": "1 B at 1.24 Å and 3 K at 2.67 to 2.81 Å", "H3": "1 B at 1.25 Å and 2 K at 2.78 and 2.80 Å", "H4, H5, H6, H7, H8 and H9": "1 C at 1.09 to 1.11 Å"}, "shortest_distances_of_other_pairs_Å": {"K–B": 2.94}, "lowest_mixture_of_other_formulas": [{"formula": "CH4", "space_group": "I-43m", "share_of_atoms": 0.714, "formation_energy_eV_per_atom": -0.258, "structure_is_from": "the Materials Project"}, {"formula": "BN", "space_group": "P6_3/mmc", "share_of_atoms": 0.143, "formation_energy_eV_per_atom": -1.409, "structure_is_from": "the Materials Project"}, {"formula": "KH", "space_group": "Fm-3m", "share_of_atoms": 0.143, "formation_energy_eV_per_atom": -0.309, "structure_is_from": "the Materials Project"}], "energy_above_that_mixture_meV_per_atom": 138}, "measured": ["Measured at 173 K: a = 10.959 Å, b = 5.458 Å, c = 9.588 Å and β = 95.98° (Wolstenholme et al., Journal of the American Chemical Society, 2013; COD 4119360). The relaxed volume is 6.9% smaller. In the measured cell, the relaxed fractional coordinates put every atom but H within 0.10 Å of its measured place, and every H within 0.26 Å. A measured place of H is often rough, above all where it was found with X-rays, which hardly see H and put it too near the atom that it is bonded to.", "Measured: volume 10.19 Å³/atom (173 K, diffraction)."], "notes_on_the_results": {"notes": ["DFT reaches this structure both by itself and after a learned potential has taken the relaxation's first steps. No distortion of lower symmetry was looked for, except any that an order of spins or orbitals brings, so the crystal may be unstable against one.", "Its volume ends 7% smaller than in the measured structure from which it began. The calculation leaves out thermal and zero-point expansion.", "The strongest bonds, judged by their lengths, form layers, and the shortest contact between those is H–H at 2.42 Å. Between atoms other than H it is C–C at 3.80 Å.", "The formation energy is relative to bcc K, α-rhombohedral B, graphite, N₂ molecules and H₂ molecules.", "The relaxed crystal is itself among the listed phases, and the Materials Project or the COD lists a sample in its space group.", "No moments survive from a start with parallel spins.", "The band gap is indirect, from the zone-boundary point k = (0, 0.5, 0) to Γ. The least direct gap lies at Γ. Here k is in the reciprocal axes of the conventional cell."]}, "run_times": {"relaxation_and_ground_state": ["The learned potential PET-MAD, first guess at the structure, which DFT may not use (56 atoms): 27 s on 4 vCPUs (AMD EPYC).", "r²SCAN+rVV10 single point, 2 runs (56 atoms, 18 k-points, spin-polarised): 10 to 17 s each on 16 vCPUs (AMD EPYC).", "r²SCAN+rVV10 relaxation, 4 runs (56 atoms): from 11 s (12 k-points, 7 steps) to 26 s (18 k-points, 10 steps) on 16 vCPUs (AMD EPYC), summing to 70 s.", "r²SCAN+rVV10 single point with band energies, 2 runs (56 atoms, 24 k-points): 9 s (bands at 10 k-points) and 13 s (bands at 55 k-points) on 16 vCPUs (AMD EPYC).", "Together these used 34 vCPU-minutes."]}}